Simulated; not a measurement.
{"formula": "Ca5Si2As6", "space_group": "Pbam", "property": "band gap", "method": {"name": "HSE06, without phonons or spin–orbit coupling, but for the values that name the coupling", "program": "dft", "known_error": "In our tests on 27 semiconductors to which it gave under 1 eV, HSE06 missed the measured gap by 0.2 eV on average."}, "notes": ["HSE06's band edges were sought on its k-mesh, at points where the ground state's bands lie at or near their edges, and where its own levels pointed to a narrower gap. So a place that symmetry doesn't fix is usually taken from those bands, and is only rough.", "The change that spin–orbit coupling makes to the gap is from HSE06 made self-consistent with it.", "Coordinates of k are in the reciprocal axes of the conventional cell."], "values": {"band_gap_eV": 0.4, "gap_type": "indirect", "valence_top_at": "zone-boundary point k = (0.5, 0.5, 0)", "conduction_bottom_at": "Γ", "least_direct_gap_eV": 0.54, "least_direct_gap_at": "near k = (0.06, 0, 0)", "band_gap_with_spin_orbit_eV": 0.4, "least_direct_gap_with_spin_orbit_eV": 0.5}, "structure": {"cell": {"a": 11.229, "b": 13.882, "c": 3.967}, "sites": [["Ca", "2a", 0, 0, 0], ["Ca", "4g", 0.0721, 0.2455, 0], ["Ca", "4g", 0.1589, 0.5068, 0], ["Si", "4h", 0.1778, 0.7148, 0.5], ["As", "4g", 0.1825, 0.8233, 0], ["As", "4h", 0.0102, 0.6167, 0.5], ["As", "4h", 0.162, 0.0985, 0.5]], "relaxed_in": "r²SCAN", "starting_structure": "a calculated one from the Alexandria database"}, "ground_state": {"method": "r²SCAN", "program": "dft", "energy_above_hull_meV_per_atom": 46, "band_gap_eV": 0.15, "magnetic_order": "none"}, "notes_on_the_results": {"notes": ["The remaining notes are on the crystal's structure and ground state.", "Another structure of this formula, one built by analogy with a form of Ca₅Sn₂As₆, in space group Pbam too but with its atoms arranged differently, lies 20 meV per atom below the crystal."]}, "run_times": {"this_property": ["HSE06 single point with band energies, 3 runs (26 atoms, 24 k-points): from 40 s (bands at 3 k-points) to 46 s (bands at 8 k-points) on 32 vCPUs (AMD EPYC), summing to 2.1 min.", "HSE06 single point with band energies, 3 runs (26 atoms, 6 k-points): from 26 s (bands at 4 k-points) to 39 s (bands at 6 k-points) on 16 vCPUs (AMD EPYC), summing to 1.7 min.", "r²SCAN+SOC single point with band energies (26 atoms, 20 k-points, with a search for the band edges over many further k-points): 40 s on 16 vCPUs (AMD EPYC).", "HSE06+SOC single point with band energies, 2 runs (26 atoms, 6 k-points): 86 s (bands at 2 k-points) and 2.1 min (bands at 4 k-points) on 32 vCPUs (AMD EPYC).", "Together these used 3.7 vCPU-hours."]}}